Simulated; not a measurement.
{"formula": "Fe3Sn2", "space_group": "R-3m", "property": "phonon-limited electrical resistivity", "method": {"name": "Harmonic phonons and their coupling to each spin's electrons by linear response in PBEsol, without spin–orbit coupling, and then the Boltzmann equation with the spins held in the ground state's order, whose result our own script scales to the converged plasma energies", "program": "dft", "known_error": "It leaves out magnons and disorder of the spins, and in our tests it gave 0.24 to 0.79 times the measured resistivities of seven magnets that are ordered at 300 K, and Fe's current a polarisation of 21%, against 77% measured in a film (arXiv:2412.20531)."}, "notes": ["The mesh of phonons stands for a supercell 14 Å wide.", "The resistivity that is given without an axis is the inverse of the conductivity's mean over directions, any mean free path is a mean too, and each plasma energy a root mean square.", "Magnons and disorder of the spins are left out. They add to the resistivity and mix the two spins' currents, the more so the nearer the ordering temperature is, which isn't calculated here.", "A magnet's phonons are interpolated plainly, with no correction from the mesh for the Fermi surface, which can put λ a fifth or more off.", "These numbers are for spins that are held in order, which can itself make directions differ. If the real crystal orders only below 300 K, or not at all, then at 300 K its current isn't polarised, and any disordered moments may scatter more than the phonons do.", "It's in PBEsol since the DFT code's linear response in r²SCAN doesn't take magnets.", "The remaining notes are on the crystal's structure and ground state.", "r²SCAN puts the magnetic metals Cr, Fe and Co too low in energy beside many of their compounds, so one that has been made can seem unstable, most of all where that element is among its competing phases. r²SCAN puts grey tin, the reference for Sn, about 0.1 eV per atom too far below white tin, the metal (against the real difference in Mehl et al., arXiv:2010.07168). So a metal's formation energy can be about 0.1 eV too high for each Sn atom, as our fit to measured intermetallics also finds, with a wide scatter. That changes its energy above the hull only where elemental Sn is a competing phase.", "r²SCAN can give a metal moments that are too large, or that the real one lacks, and can choose the wrong order."], "caution": "Some of these results are doubtful; see the notes after them.", "values": {"resistivity_300K_microohm_cm": 52, "resistivity_by_axis_300K_microohm_cm": {"a": 55, "c": 46}, "current_weighted_mean_free_path_300K_nm": 5.0, "currents_spin_polarisation_towards_the_majority_percent": 56, "largest_size_of_that_polarisation_along_any_direction_percent": 76, "carriers_by_spin": {"majority": {"plasma_energy_eV": 2.4, "states_at_fermi_level_per_eV_per_atom": 0.35, "electron_phonon_coupling_lambda": 0.33, "transport_electron_phonon_coupling": 0.34}, "minority": {"plasma_energy_eV": 1.1, "states_at_fermi_level_per_eV_per_atom": 0.18, "electron_phonon_coupling_lambda": 0.23, "transport_electron_phonon_coupling": 0.25}}}, "structure": {"cell": {"a": 5.333, "c": 20.008}, "sites": [["Fe", "18h", 0.1596, 0.8404, 0.4468], ["Sn", "6c", 0, 0, 0.1047], ["Sn", "6c", 0, 0, 0.3303]], "relaxed_in": "r²SCAN", "starting_structure": "a calculated one from the Materials Project"}, "measured": ["The measured Curie temperature is 662.4 K, by inelastic neutron scattering, on a polycrystal (Dally et al., Crystals, 2021)."], "ground_state": {"method": "r²SCAN", "program": "dft", "energy_above_hull_meV_per_atom": 70, "magnetic_order": "ferromagnetic"}, "notes_on_the_results": {"notes": ["The values aren't for the structure given, but for the one to which it relaxes again in PBEsol, where its volume is 6.0% smaller. The moments within its atoms' spheres are 22% below the ground state's, and its net moment is 5.96 μB per formula unit, against the ground state's 7.33.", "The current is shared between the spins by Ziman's formula, as if only phonons scattered, and no collision flipped a spin. Its polarisation is then +56% in the mean over directions, and runs from +45% to +76% with the direction.", "Any mean free path isn't scaled to the converged plasma energies, and its convergence wasn't checked. With an eighth of the points on the mesh for the Fermi surface, the resistivity differs by up to 6%. For any spin that carries much of the current, the full mesh's density of states is within 3% of the converged one. The phonons' own mesh wasn't refined. At q = (0, 0, 1.5) and q = (0.5, 0, 0.5) in the reciprocal axes of the cell that is given, where a distortion would double the primitive cell, the phonons are merely interpolated, so an instability there could be missed.", "The remaining notes are on the crystal's structure and ground state.", "Learned potentials relaxed some other structures of this formula and put them higher, and DFT didn't calculate them, so one may still be lower."]}, "run_times": {"this_property": ["PBEsol single point, 2 runs (10 atoms, spin-polarised): 11 s (108 k-points) and 23 s (675 k-points) on 4 vCPUs (AMD EPYC).", "PBEsol relaxation (10 atoms, 245 k-points, spin-polarised, 5 steps): 9 s on 16 vCPUs (AMD EPYC).", "PBEsol DFPT electron–phonon coupling with its ground state and Boltzmann resistivity (10 atoms, 128 k-points, 16-point q-mesh, 3,456-point fine k- and q-mesh, spin-polarised): 1.8 h on 60 vCPUs (Intel Xeon).", "Together these used 106 vCPU-hours."]}}